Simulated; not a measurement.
{"formula": "La6GeS5", "space_group": "C2/m", "property": "relaxed structure and formation energy", "method": {"name": "r²SCAN+rVV10", "program": "dft", "known_error": "On compounds with a large volume per atom in our tests, it missed measured formation enthalpies by 0.06 eV per atom and volumes by 1.7% on average. Its competing phases and elements may have used one too. Put on one zero, their energies agreed within 0.13 meV per atom in nine of ten, but about one magnetic run in fifty ended in another state."}, "notes": ["A learned potential took the relaxation's first steps, and DFT finished it. No distortion of lower symmetry was looked for, except any that an order of spins or orbitals brings, so the crystal may be unstable against one.", "The hull is built from a list of measured and predicted phases of these elements, in the same method. Most of those were relaxed by a learned potential and then loosely by DFT, which in a few left the potential's cell as it was.", "The states at the Fermi level are averaged over about 0.1 eV.", "A label such as La1 counts that element's sites, in the structure's order.", "The formation energy is relative to double hcp La, diamond Ge and orthorhombic S₈.", "Our list of phases has no other structure of this formula, so none was compared."], "values": {"formation_energy_eV_per_atom": -2.246, "energy_above_hull_meV_per_atom": 4, "cohesive_energy_eV_per_atom": 5.98, "band_gap_eV": 0.0, "states_at_fermi_level_per_eV_per_atom": 0.42, "unenhanced_sommerfeld_coefficient_mJ_per_K2_per_mol_of_atoms": 0.99, "density_g_per_cm3": 5.63, "volume_Å3_per_atom": 26.21, "magnetic_order": "none", "dimensions_of_bonding": 3, "is_polar": false, "nearest_neighbours_Å": {"La–S": 2.96, "La–Ge": 2.98}, "neighbours": {"La1": "5 S (3 at 2.96 and 2 at 2.97 Å) and 1 Ge at 2.98 Å", "La2": "5 S at 2.97 Å and 1 Ge at 2.98 Å", "Ge": "6 La at 2.98 Å [octahedron]", "S1": "6 La (2 at 2.96 and 4 at 2.97 Å)", "S2": "6 La at 2.97 Å", "S3": "6 La (2 at 2.96 and 4 at 2.97 Å)"}, "lowest_mixture_of_other_formulas": [{"formula": "La4GeS3", "space_group": "I4/mmm", "share_of_atoms": 0.667, "formation_energy_eV_per_atom": -2.141, "structure_is_by_analogy": true}, {"formula": "LaS", "space_group": "Fm-3m", "share_of_atoms": 0.333, "formation_energy_eV_per_atom": -2.466, "structure_is_from": "the Materials Project"}], "energy_above_that_mixture_meV_per_atom": 4}, "structure": {"cell": {"a": 7.272, "b": 12.598, "c": 7.282, "beta": 109.45}, "sites": [["La", "4i", 0.2514, 0, 0.7498], ["La", "8j", 0.2492, 0.3328, 0.7493], ["Ge", "2a", 0, 0, 0], ["S", "2d", 0, 0.5, 0.5], ["S", "4g", 0, 0.333, 0], ["S", "4h", 0, 0.1652, 0.5]], "relaxed_in": "r²SCAN+rVV10", "before_relaxation": {"source": "a calculated one from the Alexandria database", "space_group": "C2/m", "cell": {"a": 7.287, "b": 12.621, "c": 7.301, "beta": 109.4}, "sites": [["La", "4i", 0.2525, 0, 0.7493], ["La", "8j", 0.2483, 0.3323, 0.7482], ["Ge", "2a", 0, 0, 0], ["S", "2d", 0, 0.5, 0.5], ["S", "4g", 0, 0.3328, 0], ["S", "4h", 0, 0.1648, 0.5]]}}, "notes_on_the_results": {"notes": ["Through its 5 S, each La shares edges with 8 La, and corners with 9 La (La–S–La 90 to 180°). That count leaves out Ge.", "The relaxed crystal is itself among the listed phases, one from Alexandria.", "No lower state came from starting with parallel spins."]}, "run_times": {"relaxation_and_ground_state": ["The learned potential PET-MAD, first guess at the structure, which DFT may not use (12 atoms): 10 s on 4 vCPUs (Intel Xeon).", "r²SCAN+rVV10 single point (12 atoms, 32 k-points, spin-polarised): 20 s on 4 vCPUs (AMD EPYC).", "r²SCAN+rVV10 single point, 4 runs (12 atoms): from 7 s (5×5×5 k-mesh, light settings) to 19 s (288 k-points) on 16 vCPUs (AMD EPYC), summing to 52 s.", "r²SCAN+rVV10 relaxation (12 atoms, 5×5×5 k-mesh, 5 steps): 15 s on 16 vCPUs (AMD EPYC).", "r²SCAN+rVV10 single point with band energies (12 atoms, 160 k-points, bands at 241 k-points): 35 s on 16 vCPUs (AMD EPYC).", "Together these used 29 vCPU-minutes."]}}